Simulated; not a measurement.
{"material": "amorphous Si₆₈Ca₂₅Zr₇ oxynitride with 5% N", "nominal_atomic_percent": {"Ca": 9.23, "N": 3.15, "O": 59.91, "Si": 25.12, "Zr": 2.59}, "how_its_cells_were_made": "The learned potential PET-MAD-S 1.6 cooled 6 melts of about 100 atoms (starting temperature 3700 to 4100 K) at 82 to 90 K/ps, with its pressure corrected to DFT's, to 45% of their starting temperature, and then to 300 K in a few ps. VASP, in r²SCAN+rVV10 without spin, then relaxed each glass's atoms and volume at 0 K. Springs kept the hot anions from pairing. So fast a quench leaves more disorder than a real glass has, and the composition may really crystallise or unmix.", "cell": "Number 5 of 6. One cell's values scatter about the glass's.", "atoms_in_the_cell": {"Ca": 9, "N": 4, "O": 59, "Si": 25, "Zr": 3}, "structure": {"method": "A learned potential's quench, last relaxed in r²SCAN+rVV10 by our DFT code.", "cubic_cell_side_angstrom": 11.092, "positions_angstrom": {"Ca": [[6.84, 2.24, 8.33], [3.89, 6.52, 5.92], [0.28, 9.59, 9.52], [5.96, 8.12, 2.98], [7.08, 10.25, 10.72], [0.33, 10.49, 1.6], [6.78, 8.17, 6.57], [10.43, 4.15, 4.62], [7.97, 0.94, 2.58]], "N": [[1.25, 3.17, 5.08], [10.69, 8.03, 4.97], [7.91, 6.35, 7.75], [0.66, 7.11, 9.21]], "O": [[5.63, 9.34, 9.24], [8.29, 5.54, 0.66], [1.84, 8.28, 3.01], [9.65, 2.07, 3.99], [10.01, 4.28, 2.11], [7.58, 0.51, 6.97], [5.99, 3.93, 4.7], [3.43, 7.65, 9.74], [1.5, 4.54, 1.47], [2.69, 2.26, 10.88], [3.22, 1.73, 5.08], [6.38, 6.56, 4.89], [9.0, 2.72, 10.3], [3.75, 4.06, 6.01], [7.72, 8.06, 1.22], [2.62, 5.3, 10.29], [9.23, 7.46, 10.26], [5.43, 10.43, 5.98], [5.2, 7.08, 7.88], [10.37, 8.47, 2.15], [8.69, 9.46, 6.06], [2.43, 6.23, 7.67], [3.92, 3.94, 1.24], [3.15, 6.67, 1.39], [0.93, 9.03, 7.26], [7.69, 3.1, 1.41], [3.59, 8.92, 7.53], [1.58, 8.92, 0.47], [10.18, 0.57, 6.23], [0.86, 0.7, 4.0], [5.56, 1.92, 6.43], [4.32, 1.04, 1.38], [6.19, 10.34, 1.86], [11.01, 6.34, 0.63], [2.09, 10.92, 8.41], [10.08, 5.02, 9.7], [2.33, 2.16, 2.51], [0.3, 6.03, 3.27], [4.18, 10.8, 3.63], [0.53, 0.4, 10.63], [8.21, 8.74, 3.57], [6.54, 6.86, 10.38], [4.54, 8.42, 4.74], [0.07, 2.75, 8.83], [2.49, 2.45, 7.67], [7.7, 5.14, 3.12], [9.35, 10.37, 8.53], [8.87, 10.39, 1.27], [3.93, 9.21, 1.65], [2.71, 10.27, 5.7], [10.42, 5.51, 6.74], [9.82, 10.56, 3.94], [6.91, 0.86, 4.36], [5.93, 4.18, 7.37], [6.83, 1.37, 10.56], [6.71, 3.92, 10.01], [8.83, 3.7, 7.87], [1.8, 6.83, 5.19], [8.33, 4.75, 5.55]], "Si": [[4.15, 9.96, 5.01], [5.26, 3.49, 6.07], [8.42, 4.5, 1.85], [8.89, 8.96, 2.01], [6.38, 0.64, 5.79], [9.05, 10.78, 7.04], [4.64, 10.69, 2.08], [7.47, 2.8, 10.89], [4.51, 8.34, 8.74], [1.93, 1.96, 4.08], [2.57, 8.26, 1.51], [2.28, 6.56, 9.27], [8.86, 5.18, 7.06], [2.87, 5.14, 0.8], [7.93, 6.97, 0.03], [3.33, 2.35, 1.24], [9.85, 3.52, 9.18], [10.43, 0.84, 4.63], [2.54, 2.87, 6.15], [10.56, 6.48, 10.18], [0.83, 7.44, 3.98], [7.06, 5.15, 4.61], [2.32, 9.88, 7.22], [0.16, 5.33, 1.82], [9.47, 9.1, 4.63]], "Zr": [[6.4, 5.63, 8.77], [1.57, 1.56, 9.4], [0.63, 7.07, 6.87]]}}, "density": {"method": "The volume that VASP's r²SCAN+rVV10 gave after the learned potential's quench.", "known_error": "It was 4% from the measured density (root mean square) in 45 oxide glasses and dense films.", "g_per_cm3": 2.84}, "thermal_conductivity": {"method": "Calculated by the harmonic theory of Allen and Feldman, in r²SCAN+rVV10 without spin, by our plane-wave PAW DFT code. That relaxed the cell's atoms again at its volume, to 0.003 eV/Å, and found its force constants by perturbation theory, at 500 eV and Γ. They were interpolated to 4×4×4 wavevectors, with the long-ranged forces of the Born charges. A mode's diffusivity sums its couplings to the others by the heat flux, and we gave that sum's delta function a Gaussian's standard deviation of 1.4 meV, which is four spacings of the lower half of the modes. The modes have Bose–Einstein statistics, and the structure is frozen at every temperature. Anharmonicity, the long free paths of sound waves, any electrons' heat and a film's interfaces are left out.", "known_error": "It usually reads low, and it failed its check on films. For about 55 bulk oxide glasses at room temperature, it gave a median 0.8 of the measured value, and 0.65 to 1.1 for eight in ten. About a quarter of those were measured as diffusivities, which we multiplied by our own heat capacities. For 19 oxide and nitride films the median was 0.8 too, but that range was 0.5 to 1.6, and it predicted the changes between one laboratory's films no better than assuming none. In–Zn and In–Ga–Zn oxides read 0.45 to 0.75, and no oxide of Hf or Zr could be checked. Other temperatures are nearly unchecked, and the cold values can be much lower still, as Si₃N₄'s was at 100 K.", "at_300_k_w_per_m_k": 0.78, "along_x_y_and_z_at_300_k_w_per_m_k": [0.703, 0.737, 0.901], "by_temperature_w_per_m_k": {"100 K": 0.415, "150 K": 0.561, "200 K": 0.659, "250 K": 0.729, "300 K": 0.78, "400 K": 0.851, "500 K": 0.895, "600 K": 0.924}}, "dielectric_response": {"method": "Perturbation theory in r²SCAN+rVV10 by our DFT code, on a shifted 2×2×2 mesh, with the ions' part from the harmonic modes at Γ. One soft mode can dominate that part in a cell.", "known_error": "These weren't themselves checked against measurements. In 356 oxide cells both constants were a median 2% above those of a method in VASP, whose static constant erred by about 25% against measured oxides. That one was 1.6 to 1.8 times too high for five of nine films with much La or Zr, and only 0.4 to 0.6 of the four highest measured constants, those of Nb₂O₅, SrTa₂O₆, LaLuO₃ and a bismuth borate.", "electronic_dielectric_constant": 2.71, "static_dielectric_constant": 8.04, "mean_born_charges_e": {"Ca": 2.38, "N": -2.06, "O": -1.8, "Si": 3.21, "Zr": 4.32}}, "run_times": ["r²SCAN+rVV10 relaxation, perturbation theory with a field and Allen–Feldman sums in our DFT code (100 atoms): 419 s on 16 vCPUs (AMD EPYC)."]}